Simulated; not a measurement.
{"formula": "BaSi7P10", "space_group": "P1", "property": "large polarons", "method": {"name": "r²SCAN, by Fröhlich's model and Feynman's solution of it, from the band masses, the Born charges and the vibrations at Γ", "program": "dft", "known_error": "In our tests on six simple semiconductors and halides, the electrons' coupling lay within 20% of the value that follows from measurements in five (listed by Devreese, arXiv:cond-mat/0004497) and was half of it in CuCl (whose measured phonon we took from memory), and holes, edges of d or f bands and compounds of Pb, Bi or Po weren't tested."}, "notes": ["Masses are in electron masses, at the polar phonons' energy from each band edge, and α is the Fröhlich coupling. The model leaves out short-range forces, which can trap a carrier whatever its α.", "Here k is in the reciprocal vectors of the cell that is given."], "caution": "Some of these results are doubtful; see the notes after them.", "values": {"electron_frohlich_coupling": 0.455, "electron_polaron_binding_meV": 11, "electron_polaron_mass_m_e": 0.4, "hole_frohlich_coupling": null, "hole_polaron_binding_meV": null, "hole_polaron_mass_m_e": null, "mean_longitudinal_polar_phonon_meV": 24}, "structure": {"cell": {"a": 6.218, "b": 8.157, "c": 8.203, "alpha": 106.8, "beta": 98.75, "gamma": 105.32}, "sites": [["Ba", "1a", -0.002, 0.0011, 0.0004], ["Si", "1a", 0.0407, 0.825, 0.4482], ["Si", "1a", 0.2354, 0.586, 0.0878], ["Si", "1a", 0.4145, 0.2986, 0.7394], ["Si", "1a", 0.4861, 0.6427, 0.5236], ["Si", "1a", 0.5692, 0.0114, 0.3634], ["Si", "1a", 0.6651, 0.3833, 0.1722], ["Si", "1a", 0.9463, 0.4645, 0.6196], ["P", "1a", 0.1008, 0.3566, 0.8182], ["P", "1a", 0.2087, 0.7265, 0.6459], ["P", "1a", 0.2784, 0.092, 0.4575], ["P", "1a", 0.3527, 0.4327, 0.2535], ["P", "1a", 0.4493, 0.8453, 0.0837], ["P", "1a", 0.5436, 0.1678, 0.9136], ["P", "1a", 0.6659, 0.554, 0.7262], ["P", "1a", 0.7554, 0.9069, 0.5576], ["P", "1a", 0.8352, 0.255, 0.3486], ["P", "1a", 0.9178, 0.6393, 0.1659]], "relaxed_in": "r²SCAN", "starting_structure": "a calculated one from the Open Quantum Materials Database"}, "ground_state": {"method": "r²SCAN", "program": "dft", "energy_above_hull_meV_per_atom": 0, "magnetic_order": "none"}, "notes_on_the_results": {"notes": ["ε∞ is 10.01 and ε₀ is 13.7, and 1/ε∞ − 1/ε₀, as a mean over directions, is 0.0269. The longitudinal polar modes that screen most lie between 9 and 66 meV. One mean stands for them only roughly.", "Electrons, at the zone-boundary point k = (0, 0, 0.5): the conductivity mass is 0.36, and α uses ⟨√m⟩² = 0.43. Summed over the polar modes, α is 0.45, and with a mean phonon of 24 meV the length √(ħ/2mω) is 19.1 Å. The polaron is bound by 11.2 meV, and its mass is 0.40. With the band's anisotropy, the coupling is taken to add to the polaron's mass as α = 0.56 would in a round band. By direction and band, the masses run from about 0.21 to 1.7 or more, so one mass stands for them only roughly. Another valley at the zone-boundary point k = (0.5, −0.5, 0), 0.09 eV further from the gap, is left out.", "Holes, at the zone-boundary point k = (0.5, −0.5, 0.5): the conductivity mass is 1.2, and α uses ⟨√m⟩² = 1.7. Summed over the polar modes, α is 0.90, and with a mean phonon of 24 meV the length √(ħ/2mω) is 9.6 Å. The polaron is bound by 22.3 meV, and its mass is 1.5. With the band's anisotropy, the coupling is taken to add to the polaron's mass as α = 1.22 would in a round band. By direction and band, the masses run from about 0.65 to 13 or more, so one mass stands for them only roughly. None of these numbers for the holes counts as a value, since in r²SCAN another valley at the zone-boundary point k = (0.5, 0, 0), or a flat stretch of the band, lies within 0.05 eV of their edge, and the model leaves that out.", "With so narrow a calculated gap, ε∞ and a light band's mass can be far off, and the polarons' values with them.", "The remaining notes are on the crystal's structure and ground state.", "At its size, the gap in r²SCAN is typically 20 to 40% too narrow, by our tests, and can be under half the real one."]}, "run_times": {"this_property": ["r²SCAN DFPT Γ-point phonons, permittivity and Born charges with their ground state (18 atoms, 80 k-points, further k-points of its own for the field's response): 3.5 min on 16 vCPUs (AMD EPYC).", "r²SCAN single point with band energies, 8 runs (18 atoms, 36 k-points): from 8 s (bands at 22 k-points) to 25 s (bands at 189 k-points) on 16 vCPUs (AMD EPYC), summing to 2.0 min.", "Together these used 88 vCPU-minutes."]}}